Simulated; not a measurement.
{"formula": "Co5Al4Ge", "space_group": "P4/mmm", "property": "surface energy and work function", "of": {"face": "(1 0 1)", "termination": "CoAl, with CoAl at 0.56 Å and CoGe at 1.13 Å beneath it as cut"}, "method": {"name": "r²SCAN on a slab", "program": "dft", "known_error": "In our r²SCAN tests on four faces of Fe and Ni, work functions were 0.25 to 1.0 eV too low, and Fe's mean surface energy matched measurement; other magnets' are untested."}, "notes": ["The slab was started in the crystal's magnetic order, and no other was tried at the face.", "The surface stress is rough: in our test on one face of a metal, it went from 0.8 to 1.9 N/m with the mesh and the thickness.", "The moments are sizes, for each element's outermost atoms, however deep those lie. Each is within a sphere whose radius is about 0.4 of its atom's shortest bond, so a change in that bond at the face changes the value by that alone.", "The cut breaks 39.2 Co–Al (2.44 to 2.51 Å), 14.7 Co–Co (2.68 to 2.87 Å), 12.2 Al–Al (2.78 to 2.87 Å) and 9.8 Co–Ge (2.43 Å) bonds per nm², for the two new faces together.", "The slab is bare and stoichiometric. A learned potential (PET-OMat) chose its cut and starting positions, from which r²SCAN relaxed it. A reconstruction may have been missed, and no other thickness was tried.", "The remaining notes are on the crystal's structure and ground state.", "r²SCAN puts the magnetic metals Cr, Fe and Co too low in energy beside many of their compounds, so one that has been made can seem unstable, most of all where that element is among its competing phases.", "r²SCAN can give a metal moments that are too large, or that the real one lacks, and can choose the wrong order."], "caution": "Some of these results are doubtful; see the notes after them.", "values": {"surface_energy_J_per_m2": 2.46, "work_function_eV": 4.02, "tensile_surface_stress_averaged_over_directions_N_per_m": 2.1, "outer_atoms_move_out_from_slab_middle_A": {"Al": -0.11, "Co": -0.13}, "moment_within_spheres_of_topmost_atoms_μB": {"Co": 1.46}, "their_moment_within_spheres_in_the_crystal_μB": {"Co": 0.82}}, "structure": {"cell": {"a": 2.873, "c": 13.932}, "sites": [["Co", "1a", 0, 0, 0], ["Co", "2g", 0, 0, 0.2006], ["Co", "2g", 0, 0, 0.4039], ["Al", "2h", 0.5, 0.5, 0.0998], ["Al", "2h", 0.5, 0.5, 0.2975], ["Ge", "1d", 0.5, 0.5, 0.5]], "relaxed_in": "r²SCAN", "starting_structure": "a calculated one from the Alexandria database", "slab": {"atoms": 80, "thickness_A": 11.3, "surface_cell": {"a": 2.87, "b": 28.45, "gamma": 90.0}}}, "ground_state": {"method": "r²SCAN", "program": "dft", "energy_above_hull_meV_per_atom": 37, "magnetic_order": "antiferromagnetic", "kind_of_order_is_decided_in_this_method": false}, "notes_on_the_results": {"notes": ["The final run leaves forces of up to 0.64 eV/Å, so the slab isn't fully relaxed.", "The remaining notes are on the crystal's structure and ground state.", "The magnetic order is undecided, since the lowest states are too close to rank with confidence."]}, "run_times": {"this_property": ["The learned potential PET-OMat, first guess at the structure, which DFT may not use (20 atoms): 8 s on 4 vCPUs (AMD EPYC).", "The learned potential PET-OMat, screening and relaxations of candidate slabs, 4 runs: from 31 s (at most 96 atoms, 1 face) to 1.8 min (at most 96 atoms, 6 faces) on 16 vCPUs (AMD EPYC), summing to 4.7 min.", "r²SCAN relaxation in a fixed cell, 3 runs (spin-polarised, cell with vacuum): from 73 s (40 atoms, 81 k-points, 4 steps) to 3.8 min (80 atoms, 26 k-points, 5 steps) on 16 vCPUs (AMD EPYC), summing to 8.4 min.", "r²SCAN single point, 6 runs (spin-polarised): from 73 s (20 atoms, 874 k-points) to 3.6 min (80 atoms, 38 k-points, cell with vacuum) on 16 vCPUs (AMD EPYC), summing to 14 min.", "Together these used 7.1 vCPU-hours.", "These runs were for 3 cuts of its faces together."]}}